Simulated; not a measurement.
{"formula": "Sm2GeB2O8", "space_group": "Pbcn", "property": "refractive index and optical absorption", "method": {"name": "r²SCAN by independent particles, moved to HSE06's gap, without excitons, local fields, phonons or spin–orbit coupling", "program": "our DFT code", "known_error": "We have no test with 4f electrons held in the core, and in our tests on 54 other crystals with direct gaps over 1.2 eV, it missed the refractive index measured below the gap by 3% on average."}, "notes": ["The 4f electrons of Sm are held in the core, so every transition from or to them is missing, and the real crystal can absorb light below these onsets.", "The onsets share the error of HSE06's gap. In our tests on 19 crystals other than halides to which it gave over 6 eV, HSE06 missed the measured gap, mostly an edge of absorption, by 0.65 eV on average, and was usually too narrow.", "The remaining notes are on the crystal's structure and ground state.", "Sm is calculated as trivalent, with its 4f electrons held in the core, so their moment and levels are left out. Its PAW file is pslibrary's, regenerated with an added f projector that was set by agreement with VASP.", "Sm's empty 4f level may really lie below the conduction band, and narrow the gap.", "The gap in r²SCAN is usually too narrow, unless a real 4f level lies inside it."], "structure": {"cell": {"a": 13.606, "b": 4.442, "c": 9.38}, "sites": [["Sm", "8d", 0.1404, 0.0422, 0.0259], ["Ge", "4c", 0, 0.5745, 0.25], ["B", "8d", 0.2002, 0.4682, 0.2964], ["O", "8d", 0.0045, 0.205, 0.9012], ["O", "8d", 0.1065, 0.3447, 0.2332], ["O", "8d", 0.1922, 0.4618, 0.4489], ["O", "8d", 0.2171, 0.2211, 0.7406]], "relaxed_in": "r²SCAN", "starting_structure": "a measured one from the Crystallography Open Database"}, "values": {"refractive_index_at_long_wavelengths": 1.83, "electronic_permittivity": 3.36, "refractive_index_at_589_nm": 1.85, "refractive_index_at_589_nm_by_polarisation": {"along a": 1.88, "along b": 1.84, "along c": 1.84}, "birefringence_at_long_wavelengths": 0.043, "birefringence_at_589_nm": 0.045, "abbe_number": 62, "onset_of_direct_absorption_at_1_per_μm_eV": 6.97, "onset_above_band_gap_eV": 0.31, "onset_of_direct_absorption_at_10_per_μm_eV": 7.47, "direct_absorption_at_589_nm_per_μm": 0, "efficiency_of_an_ideal_solar_cell_0.5_μm_thick_by_direct_absorption_percent": 0.0}, "ground_state": {"method": "r²SCAN", "program": "our DFT code", "energy_above_hull_meV_per_atom": 0, "magnetic_order_without_4f_moments": "none"}, "notes_on_the_results": {"notes": ["Every transition is moved up by 1.15 eV, which makes the least direct gap 6.66 eV, as in HSE06. That is also its band gap.", "The transition across r²SCAN's least direct gap, at Γ, is weak: its Kane energy 2|p|²/m is 0.89 eV, as a mean over polarisations (1.7 along a, 0.94 along b and 0.00 along c). That is summed over the 3 transitions within about 0.03 eV of the lowest. The first transition at that point whose mean Kane energy is 1 eV or more lies 0.48 eV higher.", "Direct absorption that is under 1 per μm, but can still matter in a thick piece, begins at the least direct gap of 6.66 eV.", "Some polarisation reaches 1 per μm at 6.71 eV, and at 7.06 eV all of them do, a spread of 0.35 eV. By axis, it is first reached at 6.71 eV along a, 7.03 eV along b and 7.06 eV along c.", "Up to 14 eV, the mean ε₂, smoothed by 0.1 eV, has peaks of 3.4 at 8.3 eV and 4.6 at 11.1 eV."]}, "run_times": {"this_property": ["Our DFT code, HSE06 single point with band energies (52 atoms, 12 k-points, bands at 5 k-points): 4.4 min on 32 vCPUs (AMD EPYC).", "Our DFT code, r²SCAN single point with independent-particle optics (52 atoms, 36 k-points, 18-point k-mesh for the optics, 361 bands, k·p interpolation between the k-points): 78 s on 16 vCPUs (AMD EPYC).", "Our DFT code, r²SCAN single point with independent-particle optics (52 atoms, 36 k-points, 1 k-point for the optics, 135 empty bands): 35 s on 16 vCPUs (AMD EPYC).", "Together these used 2.9 vCPU-hours."]}}